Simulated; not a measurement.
{"formula": "SrCuCrSe3", "space_group": "P2_1/m", "property": "relaxed structure and formation energy", "method": {"name": "r²SCAN", "program": "dft", "known_error": "On compounds other than oxides and halides in our tests, it missed measured formation enthalpies by 0.06 eV per atom and volumes by 1.6% on average. Its competing phases and elements may have used one too. Put on one zero, their energies agreed within 0.13 meV per atom in nine of ten, but about one magnetic run in fifty ended in another state."}, "notes": ["A learned potential took the relaxation's first steps, and DFT finished it. No distortion of lower symmetry was looked for, except any that an order of spins or orbitals brings, so the crystal may be unstable against one.", "The hull is built from a list of measured and predicted phases of these elements, in the same method. Most of those were relaxed by a learned potential and then loosely by DFT, which in a few left the potential's cell as it was.", "In our tests the cohesive energies of 22 transition metals missed by 0.4 eV per atom on average, and a compound carries its elements' errors in proportion.", "A label such as Se1 counts that element's sites, in the structure's order.", "Our list of phases has no other structure of this formula, so none was compared.", "Its gap is called direct or indirect in the zone of the magnetic cell, which is twice as large as the crystal's primitive cell and folds its bands.", "r²SCAN can choose the wrong magnetic order, or give one to a crystal that really has none."], "caution": "Some of these results are doubtful; see the notes after them.", "structure": {"cell": {"a": 7.891, "b": 3.911, "c": 8.827, "beta": 105.72}, "sites": [["Sr", "2e", 0.2026, 0.25, 0.2572], ["Cu", "2e", 0.0754, 0.25, 0.585], ["Cr", "2e", 0.6697, 0.25, 0.153], ["Se", "2e", 0.1193, 0.25, 0.8694], ["Se", "2e", 0.5474, 0.25, 0.8554], ["Se", "2e", 0.7501, 0.25, 0.4574]], "relaxed_in": "r²SCAN", "before_relaxation": {"source": "a calculated one from the Open Quantum Materials Database", "space_group": "P2_1/m", "cell": {"a": 7.861, "b": 3.93, "c": 8.858, "beta": 105.73}, "sites": [["Sr", "2e", 0.2017, 0.25, 0.2573], ["Cu", "2e", 0.0776, 0.25, 0.5871], ["Cr", "2e", 0.6699, 0.25, 0.1533], ["Se", "2e", 0.1209, 0.25, 0.872], ["Se", "2e", 0.5464, 0.25, 0.8572], ["Se", "2e", 0.747, 0.25, 0.4569]]}}, "values": {"formation_energy_eV_per_atom": -1.165, "energy_above_hull_meV_per_atom": 40, "cohesive_energy_eV_per_atom": 3.96, "band_gap_eV": 0.43, "gap_is_direct": true, "least_direct_gap_eV": 0.43, "density_g_per_cm3": 5.57, "volume_Å3_per_atom": 21.85, "magnetic_order": "antiferromagnetic", "kind_of_order_is_decided_in_this_method": true, "net_moment_μB_per_formula_unit": 0.0, "dimensions_of_bonding": 3, "is_polar": false, "nearest_neighbours_Å": {"Cu–Se": 2.44, "Cr–Se": 2.54, "Sr–Se": 3.13}, "neighbours": {"Sr": "7 Se (4 at 3.13, 2 at 3.16 and 1 at 3.31 Å) and 1 Cu at 3.31 Å", "Cu": "4 Se (1 at 2.44, 2 at 2.48 and 1 at 2.51 Å) and 2 Cu at 2.55 Å [CuSe₄ tetrahedron, angles 103 to 118°]", "Cr": "6 Se (1 at 2.54, 3 at 2.59 and 2 at 2.61 Å) [CrSe₆ octahedron, angles 82 to 98°]", "Se1": "1 Cu at 2.44 Å, 2 Cr at 2.61 Å and 3 Sr (2 at 3.16 and 1 at 3.31 Å)", "Se2": "3 Cr (1 at 2.54 and 2 at 2.59 Å) and 2 Sr at 3.13 Å", "Se3": "3 Cu (2 at 2.48 and 1 at 2.51 Å), 1 Cr at 2.59 Å and 2 Sr at 3.13 Å"}, "shortest_distances_of_other_pairs_Å": {"Cu–Cr": 3.27, "Cr–Cr": 3.79, "Sr–Sr": 3.91}, "lowest_mixture_of_other_formulas": [{"formula": "CuCr2Se4", "space_group": "Fd-3m", "share_of_atoms": 0.583, "formation_energy_eV_per_atom": -0.709, "structure_is_from": "the Materials Project"}, {"formula": "SrSe", "space_group": "Fm-3m", "share_of_atoms": 0.333, "formation_energy_eV_per_atom": -2.376, "structure_is_from": "the Materials Project"}, {"formula": "Cu", "share_of_atoms": 0.083}], "energy_above_that_mixture_meV_per_atom": 40}, "notes_on_the_results": {"notes": ["Through its 7 Se, Sr shares faces with 2 Sr, edges with 2 Sr, 3 Cu and 4 Cr, and corners with 3 Cu and 6 Cr. Through its 4 Se, Cu shares edges with 3 Sr, 2 Cu and 2 Cr, and corners with 3 Sr, 2 Cu (Cu–Se–Cu 104°) and 1 Cr. Through its 6 Se, Cr shares edges with 4 Sr, 2 Cu and 4 Cr, and corners with 6 Sr and 1 Cu.", "The formation energy is relative to fcc Sr (ferromagnetic in r²SCAN, unlike the real metal; the moments lower that metal by about 8 meV per Sr atom), fcc Cu, antiferromagnetic bcc Cr and trigonal Se.", "Without a U, the gap in r²SCAN of a compound with moments on an open d shell can be several times too narrow."]}, "run_times": {"relaxation_and_ground_state": ["The learned potential PET-OMat, first guess at the structure, which DFT may not use (12 atoms): 12 s on 4 vCPUs (Intel Xeon).", "r²SCAN single point, 7 runs (12 atoms): from 14 s (72 k-points, light settings) to 33 s (72 k-points, spin-polarised, light settings) on 4 vCPUs (AMD EPYC), summing to 2.6 min.", "r²SCAN single point, 13 runs (spin-polarised): from 9 s (12 atoms, 96 k-points, light settings) to 38 s (48 atoms, 24 k-points, light settings) on 16 vCPUs (AMD EPYC), summing to 4.4 min.", "r²SCAN relaxation (12 atoms, 72 k-points, spin-polarised, 6 steps): 23 s on 16 vCPUs (AMD EPYC).", "r²SCAN single point with band energies, 2 runs (24 atoms, 80 k-points, spin-polarised): 50 s (bands at 31 k-points) and 83 s (bands at 88 k-points) on 16 vCPUs (AMD EPYC).", "Together these used 2.1 vCPU-hours."]}}